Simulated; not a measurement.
{"formula": "PdAs2O6", "space_group": "Pmna", "property": "infrared spectrum", "method": {"name": "r²SCAN, from the harmonic vibrations at Γ and the Born charges", "program": "dft", "known_error": "In our tests of r²SCAN on 200 measured infrared and Raman lines of 41 crystals, half of the frequencies were within 1.6% and nine in ten within 7%, soft ones worst, but no intensity was compared with a measurement."}, "notes": ["By symmetry, the optical modes are 5Ag + 7B1g + 6B2g + 6B3g, seen in Raman spectra alone; 8B1u + 7B2u + 6B3u, seen in infrared spectra alone; and 6Au, seen in neither.", "Only a few kinds of bond are examined in naming a mode's motion, so it may also stretch others.", "The lines are at their harmonic, transverse frequencies. Stability away from Γ wasn't calculated. Intensities are areas, averaged over directions and for a mole of the formula as it's written. A relative one has the largest as 100, and is null where symmetry forbids the line. Brackets give the direction of the field that is absorbed. Only the main shares of the kinetic energy are given.", "The remaining notes are on the crystal's structure and ground state.", "In our tests on compounds of Rh, Ir, Pd, Pt or Au with oxygen or a halogen, the gap in r²SCAN was typically 30 to 50% narrower than HSE06's, which may itself be too wide."], "values": {"infrared_active_lines": 21, "strongest_line_cm-1": 790, "its_intensity_km_per_mol": 1625, "total_intensity_km_per_mol": 5163, "highest_polar_longitudinal_frequency_cm-1": 923, "lines": [{"frequency_cm-1": 32, "symmetry": "B1g", "relative_intensity": null, "raman_active": true, "kinetic_energy": "As 64%, O 36%"}, {"frequency_cm-1": 61, "symmetry": "B2g", "relative_intensity": null, "raman_active": true, "kinetic_energy": "O 57%, As 43%"}, {"frequency_cm-1": 63, "symmetry": "B1g", "relative_intensity": null, "raman_active": true, "kinetic_energy": "O 74%, As 26%"}, {"frequency_cm-1": 63, "symmetry": "B1u (∥ c)", "relative_intensity": 0, "raman_active": false, "kinetic_energy": "Pd 40%, O 33%, As 28%"}, {"frequency_cm-1": 96, "symmetry": "B2u (∥ b)", "relative_intensity": 0, "raman_active": false, "kinetic_energy": "Pd 81%, O 16%"}, {"frequency_cm-1": 120, "symmetry": "B1u (∥ c)", "relative_intensity": 0, "raman_active": false, "kinetic_energy": "Pd 49%, O 27%, As 24%"}, {"frequency_cm-1": 127, "symmetry": "Au", "relative_intensity": null, "raman_active": false, "kinetic_energy": "Pd 64%, O 23%"}, {"frequency_cm-1": 140, "symmetry": "B3g", "relative_intensity": null, "raman_active": true, "kinetic_energy": "As 69%, O 31%"}, {"frequency_cm-1": 173, "symmetry": "B2g", "relative_intensity": null, "raman_active": true, "kinetic_energy": "O 72%, As 28%"}, {"frequency_cm-1": 201, "symmetry": "B1g", "relative_intensity": null, "raman_active": true, "kinetic_energy": "O 92%"}, {"frequency_cm-1": 207, "symmetry": "B1u (∥ c)", "relative_intensity": 2, "raman_active": false, "kinetic_energy": "O 66%, As 18%, Pd 16%"}, {"frequency_cm-1": 213, "symmetry": "B2u (∥ b)", "relative_intensity": 0, "raman_active": false, "kinetic_energy": "O 41%, Pd 34%, As 25%"}, {"frequency_cm-1": 220, "symmetry": "B1g", "relative_intensity": null, "raman_active": true, "kinetic_energy": "As 60%, O 40%"}, {"frequency_cm-1": 226, "symmetry": "B3u (∥ a)", "relative_intensity": 0, "raman_active": false, "kinetic_energy": "Pd 49%, As 31%, O 20%"}, {"frequency_cm-1": 227, "symmetry": "B2u (∥ b)", "relative_intensity": 0, "raman_active": false, "kinetic_energy": "O 48%, Pd 28%, As 25%"}, {"frequency_cm-1": 235, "symmetry": "B1u (∥ c)", "relative_intensity": 5, "raman_active": false, "kinetic_energy": "Pd 41%, As 36%, O 23%"}, {"frequency_cm-1": 245, "symmetry": "B2g", "relative_intensity": null, "raman_active": true, "kinetic_energy": "As 55%, O 45%"}, {"frequency_cm-1": 262, "symmetry": "B1u (∥ c)", "relative_intensity": 0, "raman_active": false, "kinetic_energy": "O 79%, As 15%"}, {"frequency_cm-1": 275, "symmetry": "Ag", "relative_intensity": null, "raman_active": true, "kinetic_energy": "O 57%, As 43%"}, {"frequency_cm-1": 286, "symmetry": "B3u (∥ a)", "relative_intensity": 1, "raman_active": false, "kinetic_energy": "O 96%"}, {"frequency_cm-1": 286, "symmetry": "B2u (∥ b)", "relative_intensity": 5, "raman_active": false, "kinetic_energy": "O 51%, As 38%"}, {"frequency_cm-1": 286, "symmetry": "Au", "relative_intensity": null, "raman_active": false, "kinetic_energy": "O 98%"}, {"frequency_cm-1": 295, "symmetry": "B3g", "relative_intensity": null, "raman_active": true, "kinetic_energy": "O 99%"}, {"frequency_cm-1": 307, "symmetry": "Ag", "relative_intensity": null, "raman_active": true, "kinetic_energy": "O 70%, As 30%"}, {"frequency_cm-1": 311, "symmetry": "Au", "relative_intensity": null, "raman_active": false, "kinetic_energy": "As 61%, O 20%, Pd 19%"}, {"frequency_cm-1": 330, "symmetry": "B3u (∥ a)", "relative_intensity": 29, "raman_active": false, "kinetic_energy": "O 87%"}, {"frequency_cm-1": 370, "symmetry": "B3g", "relative_intensity": null, "raman_active": true, "kinetic_energy": "O 89%"}, {"frequency_cm-1": 455, "symmetry": "Ag", "relative_intensity": null, "raman_active": true, "kinetic_energy": "O 95%"}, {"frequency_cm-1": 460, "symmetry": "B1g", "relative_intensity": null, "raman_active": true, "kinetic_energy": "O 87%"}, {"frequency_cm-1": 473, "symmetry": "B3g", "relative_intensity": null, "raman_active": true, "kinetic_energy": "O 98%"}, {"frequency_cm-1": 491, "symmetry": "B2g", "relative_intensity": null, "raman_active": true, "kinetic_energy": "O 79%, As 21%"}, {"frequency_cm-1": 497, "symmetry": "Au", "relative_intensity": null, "raman_active": false, "kinetic_energy": "O 84%"}, {"frequency_cm-1": 507, "symmetry": "B3u (∥ a)", "relative_intensity": 13, "raman_active": false, "kinetic_energy": "O 85%"}, {"frequency_cm-1": 519, "symmetry": "B1u (∥ c)", "relative_intensity": 23, "raman_active": false, "kinetic_energy": "O 74%, Pd 19%"}, {"frequency_cm-1": 537, "symmetry": "Ag", "relative_intensity": null, "raman_active": true, "kinetic_energy": "O 88%"}, {"frequency_cm-1": 543, "symmetry": "B2u (∥ b)", "relative_intensity": 10, "raman_active": false, "kinetic_energy": "O 68%, As 18%"}, {"frequency_cm-1": 548, "symmetry": "Au", "relative_intensity": null, "raman_active": false, "kinetic_energy": "O 87%"}, {"frequency_cm-1": 586, "symmetry": "B2g", "relative_intensity": null, "raman_active": true, "kinetic_energy": "O 70%, As 30%", "motion": "stretches As–O"}, {"frequency_cm-1": 589, "symmetry": "B2u (∥ b)", "relative_intensity": 9, "raman_active": false, "kinetic_energy": "O 72%, As 26%"}, {"frequency_cm-1": 746, "symmetry": "B1g", "relative_intensity": null, "raman_active": true, "kinetic_energy": "O 92%", "motion": "stretches As–O"}, {"frequency_cm-1": 747, "symmetry": "B1u (∥ c)", "relative_intensity": 47, "raman_active": false, "kinetic_energy": "O 92%", "motion": "stretches As–O"}, {"frequency_cm-1": 790, "symmetry": "B3u (∥ a)", "relative_intensity": 100, "raman_active": false, "kinetic_energy": "O 86%", "motion": "stretches As–O"}, {"frequency_cm-1": 837, "symmetry": "B3u (∥ a)", "relative_intensity": 5, "raman_active": false, "kinetic_energy": "O 99%", "motion": "stretches As–O"}, {"frequency_cm-1": 844, "symmetry": "B3g", "relative_intensity": null, "raman_active": true, "kinetic_energy": "O 100%", "motion": "stretches As–O"}, {"frequency_cm-1": 856, "symmetry": "Au", "relative_intensity": null, "raman_active": false, "kinetic_energy": "O 88%", "motion": "stretches As–O"}, {"frequency_cm-1": 859, "symmetry": "B1u (∥ c)", "relative_intensity": 2, "raman_active": false, "kinetic_energy": "O 79%, As 21%", "motion": "stretches As–O"}, {"frequency_cm-1": 860, "symmetry": "B2u (∥ b)", "relative_intensity": 63, "raman_active": false, "kinetic_energy": "O 78%, As 22%", "motion": "stretches As–O"}, {"frequency_cm-1": 868, "symmetry": "Ag", "relative_intensity": null, "raman_active": true, "kinetic_energy": "O 89%", "motion": "stretches As–O"}, {"frequency_cm-1": 877, "symmetry": "B1g", "relative_intensity": null, "raman_active": true, "kinetic_energy": "O 79%, As 21%", "motion": "stretches As–O"}, {"frequency_cm-1": 878, "symmetry": "B2g", "relative_intensity": null, "raman_active": true, "kinetic_energy": "O 78%, As 22%", "motion": "stretches As–O"}, {"frequency_cm-1": 900, "symmetry": "B3g", "relative_intensity": null, "raman_active": true, "kinetic_energy": "O 83%, As 17%", "motion": "stretches As–O"}]}, "structure": {"cell": {"a": 13.093, "b": 4.559, "c": 4.506}, "sites": [["Pd", "2a", 0, 0, 0], ["As", "4f", 0.1685, 0.5, 0], ["O", "4g", 0.25, 0.3227, 0.25], ["O", "8i", 0.108, 0.2452, 0.8042]], "relaxed_in": "r²SCAN", "starting_structure": "a guess, made by putting other elements into another crystal's structure, and relaxing or resizing it with learned potentials"}, "ground_state": {"method": "r²SCAN", "program": "dft", "energy_above_hull_meV_per_atom": 62, "magnetic_order": "none"}, "notes_on_the_results": {"notes": ["The Born charges, as means over directions and each element's atoms, are 1.64 for Pd, 3.91 for As and −1.58 for O. A line's dipole needn't follow from the mean Born charges, since their principal values run from 0.20 to 2.45 for Pd and from −3.56 to −0.74 for O.", "The remaining notes are on the crystal's structure and ground state.", "The crystal lies 62 meV per atom above another structure of this formula, one from the Materials Project in space group P-31m."]}, "run_times": {"this_property": ["r²SCAN DFPT Γ-point phonons, permittivity and Born charges with their ground state (18 atoms, 50 k-points, further k-points of its own for the field's response): 62 s on 16 vCPUs (Intel Xeon)."]}}